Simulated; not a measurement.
{"formula": "SrRh2SiP", "space_group": "I4mm", "property": "relaxed structure and formation energy", "method": {"name": "r²SCAN", "program": "dft", "known_error": "On compounds other than oxides and halides in our tests, it missed measured formation enthalpies by 0.06 eV per atom and volumes by 1.6% on average. Its competing phases and elements may have used any of our builds. Put on one zero, their energies agreed within 0.13 meV per atom in nine of ten, but about one magnetic run in fifty ended in another state."}, "notes": ["A learned potential took the relaxation's first steps, and DFT finished it. No distortion of lower symmetry was looked for, except any that an order of spins or orbitals brings, so the crystal may be unstable against one.", "The hull is built from a list of measured and predicted phases of these elements, in the same method. Most of those were relaxed by a learned potential and then loosely by DFT, which in a few left the potential's cell as it was.", "In our tests the cohesive energies of 22 transition metals missed by 0.4 eV per atom on average, and a compound carries its elements' errors in proportion.", "The states at the Fermi level are averaged over about 0.1 eV.", "Our list of phases has no other structure of this formula, so none was compared."], "structure": {"cell": {"a": 4.071, "c": 10.576}, "sites": [["Sr", "2a", 0, 0, 0], ["Rh", "4b", 0, 0.5, 0.2456], ["Si", "2a", 0, 0, 0.3614], ["P", "2a", 0, 0, 0.6275]], "relaxed_in": "r²SCAN", "before_relaxation": {"source": "a calculated one from the Open Quantum Materials Database", "space_group": "I4mm", "cell": {"a": 4.117, "c": 10.382}, "sites": [["Sr", "2a", 0, 0, 0], ["Rh", "4b", 0, 0.5, 0.2469], ["Si", "2a", 0, 0, 0.3679], ["P", "2a", 0, 0, 0.6249]]}}, "values": {"formation_energy_eV_per_atom": -1.014, "energy_above_hull_meV_per_atom": 30, "cohesive_energy_eV_per_atom": 5.16, "band_gap_eV": 0.0, "states_at_fermi_level_per_eV_per_atom": 0.49, "unenhanced_sommerfeld_coefficient_mJ_per_K2_per_mol_of_atoms": 1.16, "density_g_per_cm3": 6.68, "volume_Å3_per_atom": 17.53, "magnetic_order": "none", "dimensions_of_bonding": 3, "is_polar": true, "nearest_neighbours_Å": {"Rh–Si": 2.38, "Rh–P": 2.39, "Sr–P": 3.18}, "neighbours": {"Sr": "4 P at 3.18 Å and 4 Si at 3.23 Å [1 more Si at 3.82 Å]", "Rh": "2 Si at 2.38 Å, 2 P at 2.39 Å and 4 Rh at 2.88 Å", "Si": "4 Rh at 2.38 Å, 1 P at 2.81 Å and 4 Sr at 3.23 Å [1 more Sr at 3.82 Å]", "P": "4 Rh at 2.39 Å, 1 Si at 2.81 Å and 4 Sr at 3.18 Å"}, "shortest_distances_of_other_pairs_Å": {"Sr–Rh": 3.3}, "lowest_mixture_of_other_formulas": [{"formula": "SrRh2P2", "space_group": "P3_221", "share_of_atoms": 0.5, "formation_energy_eV_per_atom": -1.105, "structure_is_by_analogy": true}, {"formula": "SrRh2Si2", "space_group": "I4/mmm", "share_of_atoms": 0.5, "formation_energy_eV_per_atom": -0.983, "structure_is_by_analogy": true}], "energy_above_that_mixture_meV_per_atom": 30}, "notes_on_the_results": {"notes": ["Through its 4 P, Sr shares edges with 4 Sr, and corners with 4 Sr (Sr–P–Sr 130°). That count leaves out Rh and Si.", "The formation energy is relative to fcc Sr (ferromagnetic in r²SCAN, unlike the real metal; the moments lower that metal by about 8 meV per Sr atom), fcc Rh, diamond Si and black P (measured enthalpies usually start from red P or else from white P, which lies higher).", "No lower state came from starting with parallel spins."]}, "run_times": {"relaxation_and_ground_state": ["The learned potential PET-MAD, first guess at the structure, which DFT may not use (5 atoms): 15 s on 4 vCPUs (Intel Xeon).", "r²SCAN single point, 5 runs (5 atoms): from 6 s (400 k-points, light settings) to 10 s (400 k-points, spin-polarised, light settings) on 4 vCPUs (AMD EPYC), summing to 44 s.", "r²SCAN relaxation, 2 runs (5 atoms, 6 steps): 14 s (512 k-points) and 21 s (972 k-points) on 4 vCPUs (AMD EPYC).", "r²SCAN single point with band energies (5 atoms, 512 k-points, bands at 210 k-points): 16 s on 4 vCPUs (AMD EPYC).", "Together these used 7.3 vCPU-minutes."]}}